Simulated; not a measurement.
{"fragment": "PF3", "formula": "PF3", "covered_by": "Si*, 20 in the cell, or 12.6 a nm²", "face": "MnP-type RhSi(011)", "about": "Part of a network of reactions for the thermal atomic layer deposition of RhSi on itself. The slab was cut from the crystal at rev-vdW-DF2's lattice (a = 5.570, b = 3.107, c = 6.393 Å), and is 7.0 Å thick, with its lowest 50% of atoms held and Si outermost. In rev-vdW-DF2 it had the lowest surface energy of 38 endings of 9 low-index faces that aren't polar, each in its smallest cell, at chemical potentials midway between those of the film's equilibria with its two neighbouring solids. In rev-vdW-DF2's tests of this slab with Cl, CO and an adatom, a finer k-mesh than the energies' moved an energy of adsorption by up to 0.02 eV (1.2%), and more held layers by 0.05 eV (3.8%), where the percentages are of those energies' mean size. The film is taken to be this form of the crystal, though it may grow in another, or be amorphous.", "method": "Plane-wave PAW DFT in our DFT code. rev-vdW-DF2 made the structures and vibrations, from starts that learned potentials proposed, and r²SCAN+rVV10, optB88-vdW and RPBE are single points on those structures. optB88-vdW is close kin to rev-vdW-DF2, so their agreement shows little. RPBE has no dispersion, so it binds large fragments too weakly, to the slab and to each other. A star marks what is adsorbed. Energies are electronic, with no zero-point energy unless they say so. PET-MAD ran with D3 dispersion. The slab is Rh48Si48, with its lowest 48 atoms held, in a cell of 1.58 nm² by 25 Å, with a dipole correction. Its k-mesh is 2×2 shifted for structures and 2×2 shifted for energies, which are extrapolated from a Gaussian smearing of 0.2 eV. Each energy had a search for lower electronic states. rev-vdW-DF2's also tested for a magnet, and the other methods have spin only where it found one. In a bond or a structure the slab's atoms are marked (s) and the layer's (l), and z is from the slab's highest atom under the layer alone. Atoms count as bonded within 1.22 times the sum of their covalent radii plus 0.1 Å, and hollows of different stacking aren't told apart. Wavenumbers are with the slab held still, so by the reduced mass the stretch of a bond to one of its atoms is too low, by up to about half where that atom is much the lighter. The layer is held still too, so the stretch of a heavy atom's bond to one of its light atoms can be several times too low. The layer serves as the surface. Its atoms stay near their places in the lowest arrangement found in which all touch the slab, and none of the slab's moves by over about 1.8 Å. Each energy is taken against that layer alone. Whatever the equation names is added to the whole layer. Whether such a layer would form, or last at a process's temperature, isn't tested here.", "the_layer_alone_in_rev-vdW-DF2": {"copies_by_their_bonds": {"Si to 2 Rh and 1 Si": 8, "Si to 1 Rh and 1 Si": 7, "Si to 1 Si": 3, "Si to 2 Rh": 1, "Si to 1 Rh and 2 Si": 1}, "contacts_of_bonding_length_between_copies": {"Si–Si": 27}}, "known_errors": ["Against 9 binding energies of H, O and small molecules on Ru, Rh and Ir, derived from measurements, the mean absolute error was 0.33 eV (29% of the mean size) in rev-vdW-DF2, 0.49 (43%) in r²SCAN+rVV10, 0.33 (29%) in optB88-vdW and 0.29 (25%) in RPBE. In rev-vdW-DF2, all of them were too strong. RPBE's error is mostly that of NH₃ and two alkanes, which it binds too weakly or not at all. In rev-vdW-DF2, 7 differences between them of over 0.2 eV (0.61 on average) were 25% off, and 100% had the right sign. So rev-vdW-DF2 missed our pass mark (0.2 eV and 25%, with differences under 50% off and 85% right in sign). Trends between faces are barely tested. No measured case had a halogen, a precursor or a large ligand, or was on Mo or a compound.", "That check is of clean faces. Among spectators only two values were checked, water's binding among O on Ru and CO's barrier to burning among O on Rh (with 0.44 of a layer, against the measured 0.5), and the mean absolute error was 0.18 eV (20% of the mean size) in rev-vdW-DF2, 0.33 (37%) in r²SCAN+rVV10, 0.18 (21%) in optB88-vdW and 0.27 (30%) in RPBE. These are too few for a pass.", "A lower arrangement may exist. A fragment that is no step's reactant has seldom had such a start.", "Of 161 random states and tops on covered faces, a search twice as long from another seed found one lower by over 0.1 eV for 29 (18%), by 1.12 eV at most, and only a higher one for 25. It found one for 1 of the 2 that had none.", "In 14 random cases with no spin in the narrower cells, VASP's r²SCAN+rVV10 gave the saddles' heights over their two ends within 0.008 eV of this program's on average (1.0% of their mean size), and 0.04 eV at worst."], "search": "The learned potential PET-MAD relaxed 112 starts, and then 64 changes to the lowest. Another learned potential relaxed the lowest again, with more starts. DFT relaxed 5 of the proposed structures.", "reaction": "PF3(g) → PF3*", "its_energy_eV": {"covered": {"rev-vdW-DF2": -0.38, "r²SCAN+rVV10": -0.6, "optB88-vdW": -0.39, "RPBE": 0.16, "range": "0.76 eV, 199% of their mean size (0.22 eV without RPBE)", "signs": "differ, but only by RPBE's"}, "clean": {"rev-vdW-DF2": -1.17, "r²SCAN+rVV10": -1.45, "optB88-vdW": -1.17, "RPBE": -0.59}}, "rise_from_the_clean_face_eV": {"rev-vdW-DF2": 0.79, "r²SCAN+rVV10": 0.86, "optB88-vdW": 0.78, "RPBE": 0.75, "range": "0.11 eV, 14% of their mean size (0.08 eV without RPBE)", "signs": "agree"}, "in_rev-vdW-DF2": {"bonded": "P to 2 Si", "bonded_on_the_clean_face": "P to 1 Rh", "bonds_to_the_slab_Å": {"P2–Si(l)": [2.57, 2.6]}, "own_bonds_Å": {"F1–P2": 1.61, "P2–F3": 1.59, "P2–F4": 1.61}, "bader_charge_e": -0.27, "bader_charges_e": {"F1": -0.8, "P2": 2.12, "F3": -0.8, "F4": -0.79}, "work_function_eV": {"the_layer_alone": 4.66, "with_it": 4.85}, "wavenumbers_cm-1": "34 52 72 96 162 177 318 351 455 714 730 799", "structure_Å": "F1 0.00 0.00 3.64; P2 0.80 1.30 3.15; F3 0.10 2.38 4.08; F4 2.04 0.97 4.13; Si(l) -0.69 1.59 1.04; Si(l) 2.52 2.51 1.66"}, "run_times": ["a search for a fragment's layers with the learned potential PET-MAD (132 atoms): 6,828 s on 16 vCPUs (AMD EPYC).", "anneals by molecular dynamics, and relaxations with a learned potential, and not DFT (116 atoms): 104 s on one shared H100.", "relaxations with a learned potential, and not DFT, 2 runs (116 to 120 atoms): 1 to 19 s each on one shared H100.", "rev-vdW-DF2 relaxation of a slab in our DFT code, 9 runs (116 to 120 atoms): 104 to 441 s each on 16 vCPUs (AMD EPYC, Intel Xeon).", "rev-vdW-DF2 single point on a slab in our DFT code, with a search for lower electronic states, 5 runs (116 to 120 atoms): 42 to 654 s each on 16 vCPUs (AMD EPYC, Intel Xeon).", "a search for a fragment's poses with the learned potential PET-MAD (120 atoms): 781 s on 16 vCPUs (AMD EPYC).", "r²SCAN+rVV10 single point on a slab in our DFT code, with a search for lower electronic states, 2 runs (116 to 120 atoms): 243 to 302 s each on 16 vCPUs (AMD EPYC, Intel Xeon).", "optB88-vdW single point on a slab in our DFT code, with a search for lower electronic states, 2 runs (116 to 120 atoms): 49 to 57 s each on 16 vCPUs (AMD EPYC).", "RPBE single point on a slab in our DFT code, with a search for lower electronic states, 2 runs (116 to 120 atoms): 36 to 39 s each on 16 vCPUs (AMD EPYC).", "rev-vdW-DF2 force constants of an adsorbate by finite differences in our DFT code (120 atoms): 535 s on 16 vCPUs (AMD EPYC)."]}